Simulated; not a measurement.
{"formula": "C4H14MnN8O6", "space_group": "P-1", "property": "relaxed structure and formation energy", "method": {"name": "r²SCAN+rVV10", "program": "dft", "known_error": "On molecular and organic crystals with hydrogen in our tests, none with a Hubbard U, it put 14 formation energies 0.1 eV per atom below their measured enthalpies, and made volumes 5% too small, on average. Its competing phases and elements may have used any of our builds. Put on one zero, their energies agreed within 0.13 meV per atom in nine of ten, but about one magnetic run in fifty ended in another state."}, "notes": ["The hull is built from a list of measured and predicted phases of these elements, in the same method. Most of those were relaxed by a learned potential and then loosely by DFT, which in a few left the potential's cell as it was.", "In our tests the cohesive energies of 22 transition metals missed by 0.4 eV per atom on average, and a compound carries its elements' errors in proportion.", "The formation energy leaves out zero-point energy, which matters with so much hydrogen.", "An organic compound can lie far above the hull and still keep, since its bonds change only over high barriers.", "The groups are judged by their atoms' distances, and leave out bonds to metals.", "A label such as C1 counts that element's sites, in the structure's order.", "The formation energy is relative to antiferromagnetic δ-Mn (lower in r²SCAN+rVV10 than its usual form), graphite, O₂ molecules, N₂ molecules and H₂ molecules.", "Our list of phases has no other structure of this formula, so none was compared.", "Without a U, the gap in r²SCAN+rVV10 of a compound with moments on an open d shell can be several times too narrow.", "r²SCAN+rVV10 can choose the wrong magnetic order, or give one to a crystal that really has none."], "caution": "Some of these results are doubtful; see the notes after them.", "structure": {"cell": {"a": 6.214, "b": 7.186, "c": 7.881, "alpha": 71.02, "beta": 74.94, "gamma": 69.89}, "sites": [["Mn", "1a", 0, 0, 0], ["C", "2i", 0.1387, 0.7059, 0.3706], ["C", "2i", 0.208, 0.1317, 0.555], ["O", "2i", 0.1432, 0.1863, 0.069], ["O", "2i", 0.3572, 0.7915, 0.9362], ["O", "2i", 0.3315, 0.4672, 0.8327], ["N", "2i", 0.0473, 0.1672, 0.7042], ["N", "2i", 0.0989, 0.6667, 0.5517], ["N", "2i", 0.1232, 0.2295, 0.3997], ["N", "2i", 0.4294, 0.0067, 0.5737], ["H", "2i", 0.1466, 0.1966, 0.1912], ["H", "2i", 0.1893, 0.304, 0.9783], ["H", "2i", 0.3049, 0.6398, 0.2959], ["H", "2i", 0.2541, 0.5312, 0.7219], ["H", "2i", 0.3211, 0.5833, 0.8764], ["H", "2i", 0.4703, 0.7364, 0.0187], ["H", "2i", 0.4307, 0.8609, 0.8162]], "relaxed_in": "r²SCAN+rVV10", "before_relaxation": {"source": "a measured one from the Crystallography Open Database", "space_group": "P-1", "cell": {"a": 6.306, "b": 6.995, "c": 7.908, "alpha": 76.15, "beta": 74.17, "gamma": 69.32}, "sites": [["Mn", "1a", 0, 0, 0], ["C", "2i", 0.1551, 0.7301, 0.355], ["C", "2i", 0.2025, 0.127, 0.5582], ["O", "2i", 0.1619, 0.1973, 0.051], ["O", "2i", 0.3373, 0.7726, 0.9331], ["O", "2i", 0.3651, 0.444, 0.7904], ["N", "2i", 0.0342, 0.1502, 0.705], ["N", "2i", 0.1012, 0.6853, 0.5292], ["N", "2i", 0.123, 0.227, 0.4115], ["N", "2i", 0.4296, 0.0065, 0.5734], ["H", "2i", 0.2438, 0.1312, 0.1294], ["H", "2i", 0.2499, 0.2365, 0.9552], ["H", "2i", 0.3023, 0.6851, 0.2849], ["H", "2i", 0.308, 0.5065, 0.7025], ["H", "2i", 0.3747, 0.5358, 0.8378], ["H", "2i", 0.4089, 0.7444, 0.0173], ["H", "2i", 0.4157, 0.8213, 0.8374]]}}, "values": {"formation_energy_eV_per_atom": -0.538, "energy_above_hull_meV_per_atom": 185, "cohesive_energy_eV_per_atom": 4.25, "band_gap_eV": 0.49, "gap_is_direct": false, "least_direct_gap_eV": 0.54, "density_g_per_cm3": 1.75, "volume_Å3_per_atom": 9.34, "magnetic_order": "ferromagnetic", "kind_of_order_is_decided_in_this_method": false, "net_moment_μB_per_formula_unit": 5.0, "covalent_groups_of_non_metals_per_formula_unit": {"C4H2N8": 1, "H2O": 6}, "dimensions_of_bonding": 1, "is_polar": false, "nearest_neighbours_Å": {"O–H": 0.98, "C–H": 1.08, "N–N": 1.27, "C–N": 1.33, "Mn–O": 2.1}, "neighbours": {"Mn": "4 O (2 at 2.10 and 2 at 2.25 Å) and 2 N at 2.24 Å [MnO₄N₂ octahedron, angles 86 to 94°]", "C1": "1 H at 1.08 Å and 2 N at 1.33 and 1.34 Å (N–C–N 113°)", "C2": "3 N (1 at 1.34, 1 at 1.36 and 1 at 1.38 Å)", "O1 and O2": "2 H at 0.98 to 1.00 Å (107 to 108° apart) and 1 Mn at 2.10 to 2.25 Å", "O3": "2 H at 0.98 and 1.01 Å (105° apart)", "N1": "2 C at 1.34 and 1.36 Å (102° apart) and 1 Mn at 2.24 Å", "N2, N3 and N4": "1 C at 1.33 to 1.38 Å and 1 N at 1.27 to 1.35 Å (C–N–N 106 to 116°)", "H1 and H4": "1 O at 1.00 to 1.01 Å, facing 1 N at 1.69 to 1.70 Å (O–H···N 171 to 174°)", "H2": "1 O at 0.99 Å, facing 1 O at 1.67 Å (O–H···O 166°)", "H3": "1 C at 1.08 Å", "H5 and H6": "1 O at 0.98 Å, facing 1 O at 1.80 to 1.85 Å (O–H···O 156 to 169°)", "H7": "1 O at 0.99 Å, facing 1 N at 1.86 Å (O–H···N 153°)"}, "lowest_mixture_of_other_formulas": [{"formula": "NH4CH2O2N", "space_group": "Ibam", "share_of_atoms": 0.778, "formation_energy_eV_per_atom": -0.731, "structure_is_from": "the Materials Project"}, {"formula": "N2", "space_group": "P4_2/mnm", "share_of_atoms": 0.101, "formation_energy_eV_per_atom": -0.047, "structure_is_from": "the Materials Project"}, {"formula": "Mn3O4", "space_group": "I4_1/amd", "share_of_atoms": 0.071, "formation_energy_eV_per_atom": -2.125}, {"formula": "C", "share_of_atoms": 0.051}], "energy_above_that_mixture_meV_per_atom": 185}, "measured": ["Measured at an unlisted temperature: a = 6.306 Å, b = 6.995 Å, c = 7.908 Å, α = 76.15°, β = 74.17° and γ = 69.32° (Yang et al., CrystEngComm, 2013; COD 7210829). The relaxed volume is 0.6% smaller. In the measured cell, the relaxed fractional coordinates put the farthest atom 0.76 Å from its measured place.", "Measured: volume 9.39 Å³/atom (293 K, diffraction)."], "notes_on_the_results": {"notes": ["DFT reaches this structure both by itself and after a learned potential has taken the relaxation's first steps. No distortion of lower symmetry was looked for, except any that an order of spins or orbitals brings, so the crystal may be unstable against one.", "The lowest orders that were compared lie within 1 meV per magnetic atom of each other, so in this method the crystal would order only below about 10 K, if at all, unless other pairs of spins couple more strongly.", "The strongest bonds, judged by their lengths, form chains and separate H₂O groups, and the shortest contact between those is O–H at 1.67 Å. Between atoms other than H it is O–O at 2.64 Å.", "The relaxed crystal is itself among the listed phases, and the Materials Project or the COD lists a sample in its space group.", "The magnetic order is undecided, since the lowest states are too close to rank with confidence.", "The gap depends on the order: in r²SCAN+rVV10 and on the same k-points, another state, with opposed spins and no net moment, has a gap that is 0.08 eV wider.", "With one of its ions in another spin state, the crystal lies lower than in the state to which the values belong.", "The band gap is indirect, from the zone-boundary point k = (0.5, 0, 0) to the zone-boundary point k = (0, 0.5, 0.5). Both edges of the gap belong to the majority spin. The least direct gap within one spin lies at the zone-boundary point k = (0, 0.5, 0). Here k is in the reciprocal axes of the conventional cell."]}, "run_times": {"relaxation_and_ground_state": ["The learned potential PET-OMat, first guess at the structure, which DFT may not use (33 atoms): 16 s on 4 vCPUs (AMD EPYC).", "r²SCAN+rVV10 single point, 18 runs (spin-polarised): from 8 s (33 atoms, 36 k-points) to 80 s (33 atoms, 144 k-points) on 16 vCPUs, summing to 6.2 min.", "r²SCAN+rVV10 single point (33 atoms, 144 k-points, spin-polarised): 4 s on one H100 GPU.", "r²SCAN+rVV10 relaxation, 6 runs (spin-polarised): from 10 s (33 atoms, 36 k-points, 2 steps) to 49 s (33 atoms, 60 k-points, 24 steps) on 16 vCPUs (AMD EPYC), summing to 3.4 min.", "r²SCAN+rVV10 relaxation, 2 runs (33 atoms, spin-polarised, 2 steps): 4 s (72 k-points) and 4 s (144 k-points) on one H100 GPU.", "r²SCAN+rVV10 single point with band energies, 3 runs (33 atoms, 144 k-points, spin-polarised): from 23 s (bands at 15 k-points) to 37 s (bands at 242 k-points) on 16 vCPUs (AMD EPYC), summing to 87 s.", "Together these used 3.0 vCPU-hours and 11 s of an H100."]}}